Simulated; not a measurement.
{"formula": "La2CuFeO6", "space_group": "R-3", "property": "Bader charges", "method": {"name": "r²SCAN+U (U = 3 eV on Cu and 2.5 eV on Fe), with Bader's analysis of the density", "program": "our DFT code", "known_error": "In our tests on over 100 crystals, our DFT code's and VASP's mean charges of an element differed by 0.01 e in the median, and by about 0.3 e at most, in perchlorates, where our DFT code's match a calculation with all the electrons."}, "notes": ["A Bader charge is not an oxidation state: in a salt it's usually smaller, and in an alloy it also counts how the atoms share the space.", "Our own script averages the atoms' charges, and gives any maximum of the density on a bond between two like atoms of a non-metal or metalloid to those atoms.", "The remaining notes are on the crystal's structure and ground state.", "In our tests on ten oxides and oxychlorides of divalent Cu, the gap in r²SCAN with a U missed measured ones by 0.4 eV on average, and was from 1.0 too narrow to 0.4 too wide.", "r²SCAN+U can choose the wrong magnetic order, or give one to a crystal that really has none.", "Where Cu is beyond divalent, the gap and the moments can be false: r²SCAN with a U gave both to LaCuO₃, whose films are paramagnetic metals (Wang et al., arXiv:2504.07369, 2025)."], "structure": {"cell": {"a": 5.545, "c": 13.3}, "sites": [["La", "6c", 0, 0, 0.2496], ["Cu", "3a", 0, 0, 0], ["Fe", "3b", 0, 0, 0.5], ["O", "18f", 0.0024, 0.4397, 0.2497]], "relaxed_in": "r²SCAN+U (U = 3 eV on Cu and 2.5 eV on Fe)", "starting_structure": "a calculated one, made by putting other elements into a structure from the Materials Project or the Crystallography Open Database and relaxing it with the learned potential PET-OMat"}, "values": {"mean_charges_e": {"La": 2.16, "Cu": 1.36, "Fe": 1.9, "O": -1.26}, "mean_basin_volumes_Å3": {"La": 17.4, "Cu": 7.5, "Fe": 6.9, "O": 11.5}}, "ground_state": {"method": "r²SCAN+U", "program": "our DFT code", "energy_above_hull_meV_per_atom": 0, "magnetic_order": "ferrimagnetic"}, "run_times": {"this_property": ["Our DFT code, r²SCAN+U single point with Bader charges (10 atoms, 7×7×7 k-mesh, spin-polarised): 39 s on 4 vCPUs (AMD EPYC)."]}}